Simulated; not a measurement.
{"formula": "ScTi3", "space_group": "P6_3/mmc", "property": "magnetic ordering temperature, exchange couplings and magnons", "method": {"name": "r²SCAN linear response, with a classical Monte Carlo", "program": "The DFT code and UppASD 6.0.2"}, "notes": ["The spins are turned slightly, with all the electrons free to relax, and the energy is mapped on E = −Σ J e·e over pairs of unit vectors, so a positive J favours parallel spins.", "The response is on a k-mesh of 704 points, with 92 empty bands and a smearing of 0.1 eV.", "The model leaves out anisotropy, which can hold a collinear order against a small gain.", "The Curie–Weiss temperature is much rougher than an ordering temperature, and can have the wrong sign where couplings compete.", "A coupling's neighbours are the number of such pairs that an atom of its first site has, on average."], "caution": "Some of these results are doubtful; see the notes after them.", "values": {"curie_temperature_K": null, "mean_field_temperature_K": null, "curie_weiss_temperature_K": -30, "model_keeps_the_order": false, "magnon_bandwidth_meV": null, "mean_spins_with_what_they_induce_μB": {"Ti": 0.15}, "chief_couplings": [{"pair": "Ti–Ti", "distance_Å": 2.9, "neighbours": 2.67, "spins": "opposed", "J_meV": -0.75}, {"pair": "Ti–Ti", "distance_Å": 2.9, "neighbours": 1.33, "spins": "parallel", "J_meV": -0.33}, {"pair": "Ti–Ti", "distance_Å": 2.93, "neighbours": 1.33, "spins": "opposed", "J_meV": -0.95}, {"pair": "Ti–Ti", "distance_Å": 2.93, "neighbours": 0.667, "spins": "parallel", "J_meV": -0.44}, {"pair": "Ti–Ti", "distance_Å": 3.14, "neighbours": 1.33, "spins": "opposed", "J_meV": -1.75}, {"pair": "Ti–Ti", "distance_Å": 3.14, "neighbours": 0.667, "spins": "parallel", "J_meV": -0.82}, {"pair": "Ti–Ti", "distance_Å": 4.13, "neighbours": 0.667, "spins": "parallel", "J_meV": -0.28}, {"pair": "Ti–Ti", "distance_Å": 4.13, "neighbours": 1.33, "spins": "parallel", "J_meV": -0.08}, {"pair": "Ti–Ti", "distance_Å": 4.28, "neighbours": 1.33, "spins": "parallel", "J_meV": -1.16}, {"pair": "Ti–Ti", "distance_Å": 4.28, "neighbours": 2.67, "spins": "parallel", "J_meV": -0.31}, {"pair": "Ti–Ti", "distance_Å": 4.71, "neighbours": 0.667, "spins": "parallel", "J_meV": 1.15}, {"pair": "Ti–Ti", "distance_Å": 4.71, "neighbours": 1.33, "spins": "parallel", "J_meV": 0.27}, {"pair": "Ti–Ti", "distance_Å": 5.25, "neighbours": 5.33, "spins": "opposed", "J_meV": -0.11}, {"pair": "Ti–Ti", "distance_Å": 5.25, "neighbours": 2.67, "spins": "parallel", "J_meV": -0.05}, {"pair": "Ti–Ti", "distance_Å": 6.08, "neighbours": 0.667, "spins": "parallel", "J_meV": 0.24}, {"pair": "Ti–Ti", "distance_Å": 6.08, "neighbours": 1.33, "spins": "parallel", "J_meV": 0.14}, {"pair": "Ti–Ti", "distance_Å": 6.08, "neighbours": 4, "spins": "parallel", "J_meV": 0.05}]}, "structure": {"cell": {"a": 6.077, "c": 4.713}, "sites": [["Sc", "2c", "1/3", "2/3", 0.25], ["Ti", "6h", 0.8391, 0.6782, 0.25]], "relaxed_in": "r²SCAN", "starting_structure": "a calculated one from the Open Quantum Materials Database"}, "ground_state": {"method": "r²SCAN", "program": "dft", "energy_above_hull_meV_per_atom": 75, "magnetic_order": "ferrimagnetic", "kind_of_order_is_decided_in_this_method": false}, "repeats": [{"of": "the spins' linear response", "report": ["It gave no result. No other code that we have gives this response for a metal."]}], "notes_on_the_results": {"notes": ["No d or f shell in it has a moment of over 0.25 μB, so the model takes the atoms with the largest moments for its spins. Such moments needn't act as rigid spins, so its temperatures may be far off.", "In this calculation it is a metal.", "All of one atom's couplings add up to: Ti +5.05 meV. In such a sum each counts as positive where it favours this order. The model fades them out between 7 and 14 Å, and each sum is of the faded ones, though the chief couplings are given whole. Couplings that aren't listed change these sums markedly. Pairs that the crystal's symmetry relates have different couplings in this order, which no Heisenberg model on a rigid lattice would give. The couplings are therefore averaged, and then add up to: Ti +2.44 meV. In the model, parallel spins lie 5.8 meV per spin above this order, with the structure held.", "Cooled in UppASD, the model ends in a spiral or canted state, 1.1 meV per spin below this order. That gain is 47.0% of the cooled state's energy. In that state the Ti–Ti pairs at 3.14 Å that are parallel in this order have a mean cosine of −0.90, and the Ti–Ti pairs at 4.28 Å that are parallel in this order have a mean cosine of −0.55. That is for the averaged couplings. With those that were calculated, a small turn lowers this order's energy.", "In a classical Monte Carlo (UppASD) the cooled state orders at 8.1 K, against 18 K in mean field. Since that state isn't the collinear order that was calculated, neither of its temperatures is given as a value. Couplings from small turns may not hold so far from the calculated order, so they suggest only that turning some spins would lower it. Moments this small change their size as they turn, which the model leaves out, so the temperatures may be wrong by a factor of two or more.", "The remaining notes are on the crystal's structure and ground state.", "The magnetic order is undecided, since the lowest states are too close to rank with confidence. DFT often gives a metal weak moments that the real one lacks, so this one's may not be real."]}, "run_times": {"this_property": ["r²SCAN single point (8 atoms, 150 k-points, spin-polarised, light settings): 17 s on 4 vCPUs (AMD EPYC).", "r²SCAN single point with exchange couplings (8 atoms, 704 k-points, spin-polarised): 47 min on 16 vCPUs (AMD EPYC).", "UppASD, classical Heisenberg Monte Carlo temperature scan with the model's ground state (6 spins and 1,326 couplings per cell, supercells of some thousands of spins): 84 s on 16 vCPUs (AMD EPYC).", "Together these used 13 vCPU-hours."]}}